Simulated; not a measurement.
{"formula": "La3Y3Si4", "space_group": "Amm2", "property": "orbital make-up of the electronic states", "method": {"name": "r²SCAN, with Löwdin's projections of the states", "program": "our DFT code", "known_error": "In our tests on 61 crystals, our DFT code and VASP agreed within 0.05 eV on a centre and 1 point on a share nine times in ten, but another choice of orbitals often changes a share by 10 to 60% of itself, and typically moves a centre by 0.1 eV, or by 0.3 for an early metal's d and 0.7 for a metal's p."}, "notes": ["Our DFT code projects the states on free atoms' orbitals, made orthogonal by Löwdin's method, and our own script averages over energy, so counts and shares are approximate.", "A shell's centre is the mean energy of the middle 80% of its filled states, over all its element's atoms, and its marks are the means around their 10% and 90% points. Its count includes its share of the bonds, so a formally empty shell has one too.", "Energies are from the Fermi level, and states are counted down to −12 eV, or −17 for La 5d, Y 4d and Si 3p. A shell may have gaps between its marks, so its centre is a mean and needn't be a level. Weight in a distant band can pull a mark far out, and the centre too.", "Densities of states are of both spins, and are converged to about 5%, except beside narrow peaks and in dips. Those at the Fermi level are averaged over about 0.1 eV, so beside a steep edge they take in its tail.", "The rest of the states lies in shells that aren't named, such as most elements' outer s, or in no orbital, as between the atoms. Most metals' empty p shells aren't projected on, so their neighbours' counts and shares take in part of that weight.", "The d shells of La and Y are wide enough to take in part of the neighbours' states, so their weight in the filled states and at the Fermi level can be too high.", "The f shell of La is empty in the free atom, so its count is mixed in from other states, and its weight in the filled states and at the Fermi level depends much on the projection."], "caution": "The crystal's structure or ground state is in some doubt; see the notes after the results.", "values": {"filled_shells": {"La 5d": {"electrons_per_atom": 2.4, "centre_eV": -1.57, "lower_mark_eV": -5.4, "upper_mark_eV": -0.3}, "La 4f": {"electrons_per_atom": 0.1, "centre_eV": -1.21, "lower_mark_eV": -3.6, "upper_mark_eV": -0.2}, "Y 4d": {"electrons_per_atom": 2.0, "centre_eV": -1.81, "lower_mark_eV": -6.4, "upper_mark_eV": -0.3}, "Si 3p": {"electrons_per_atom": 3.0, "centre_eV": -2.29, "lower_mark_eV": -5.0, "upper_mark_eV": -0.8}}, "states_at_the_fermi_level_per_eV_per_atom": 0.7, "mean_states_per_eV_per_atom_in_ranges_from_the_fermi_level": {"−1.5 to 0 eV": 0.74, "−0.3 to 0 eV": 0.68, "0 to 0.3 eV": 0.75, "0 to 1.5 eV": 0.73}, "shares_at_the_fermi_level_percent": {"La 5d": 43, "Y 4d": 33, "Si 3p": 11, "La 4f": 4, "the rest": 9}, "states_at_the_fermi_level_per_eV_per_atom_of_its_element": {"La 5d": 1.0, "La 4f": 0.082, "Y 4d": 0.77, "Si 3p": 0.2}}, "structure": {"cell": {"a": 4.258, "b": 10.642, "c": 11.318}, "sites": [["La", "2a", 0, 0, 0], ["La", "4e", 0.5, 0.2288, 0.0813], ["Y", "2a", 0, 0, 0.6517], ["Y", "4d", 0, 0.1756, 0.3401], ["Si", "2b", 0.5, 0, 0.2433], ["Si", "2b", 0.5, 0, 0.4581], ["Si", "4e", 0.5, 0.1136, 0.818]], "relaxed_in": "r²SCAN", "starting_structure": "a calculated one from the Alexandria database"}, "ground_state": {"method": "r²SCAN", "program": "our DFT code", "energy_above_hull_meV_per_atom": 94, "magnetic_order": "ferromagnetic", "kind_of_order_is_decided_in_this_method": false}, "notes_on_the_results": {"notes": ["Within 1.5 eV of the Fermi level the density of states, per eV and atom and averaged over about 0.1 eV, is highest (1.02) at +0.55 eV. It stays above half of that from −2.88 to +1.13 eV, which reaches beyond those 1.5 eV. Within 1.5 eV of the Fermi level it is lowest (0.48) at +1.20 eV.", "The remaining notes are on the crystal's structure and ground state.", "The magnetic order is undecided, since the lowest states are too close to rank with confidence. DFT often gives a metal weak moments that the real one lacks, so this one's may not be real."]}, "run_times": {"this_property": ["Our DFT code, r²SCAN single point with density of states, 2 runs (10 atoms, 200 k-points, 1,296-point k-mesh for the density of states, spin-polarised): 78 to 90 s each on 16 vCPUs (AMD EPYC)."]}}